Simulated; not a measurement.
{"formula": "Y4CuZn3", "space_group": "P4/mmm", "property": "plasma frequency and Fermi velocity", "method": {"name": "r²SCAN", "program": "The DFT code and BoltzTraP2 26.3.1", "known_error": "In our tests on 28 metals, its plasma frequencies missed the measured ones by 13% in the median and were mostly too high, most of all in the magnets Fe and FeSn, at 1.7 and 2.6 times the measured."}, "notes": ["BoltzTraP2 interpolated the bands from 304 irreducible k-points. The sums over the Fermi surface are at 300 K, without spin–orbit coupling. The plasma frequency is Drude's, unscreened. All electrons are taken to have one mean free path λ, which isn't calculated. Correlations that make electrons heavier are left out."], "values": {"plasma_frequency_eV": 3.76, "rms_fermi_velocity_1e5_m_per_s": 3.79, "resistivity_times_mean_free_path_1e-16_ohm_m2": 14.3, "lowest_plasma_frequency_eV": 3.4, "highest_plasma_frequency_eV": 3.92, "resistivity_times_mean_free_path_along_best_axis_1e-16_ohm_m2": 13.3, "resistivity_times_mean_free_path_along_worst_axis_1e-16_ohm_m2": 16.7}, "structure": {"cell": {"a": 3.529, "c": 14.234}, "sites": [["Y", "2g", 0, 0, 0.1199], ["Y", "2g", 0, 0, 0.3736], ["Cu", "1c", 0.5, 0.5, 0], ["Zn", "1d", 0.5, 0.5, 0.5], ["Zn", "2h", 0.5, 0.5, 0.2483]], "relaxed_in": "r²SCAN", "starting_structure": "a calculated one from the Alexandria database"}, "ground_state": {"method": "r²SCAN", "program": "dft", "energy_above_hull_meV_per_atom": 7, "magnetic_order": "none"}, "notes_on_the_results": {"notes": ["The plasma frequency is 3.92 eV in the ab plane and 3.40 along c, with a root mean square of 3.76. On their own k-mesh, these sums have 0.83 states per eV and atom at the Fermi level.", "The resistivity times λ is 13.3 × 10⁻¹⁶ Ω m² in the ab plane and 16.7 along c, with a harmonic mean of 14.3."]}, "run_times": {"this_property": ["r²SCAN single point with band energies, 2 runs (8 atoms, 256 k-points): 14 s (bands at 56 k-points) and 15 s (bands at 128 k-points) on 4 vCPUs (AMD EPYC).", "r²SCAN single point with band energies, 3 runs (8 atoms, 256 k-points): from 8 s (bands at 320 k-points) to 19 s (bands at 304 k-points) on 16 vCPUs (AMD EPYC), summing to 39 s.", "BoltzTraP2, band interpolation and Boltzmann transport, 3 runs (8 atoms, 8 bands): from 5 s (56 irreducible k-points) to 5 s (304 irreducible k-points) on 4 vCPUs (AMD EPYC), summing to 15 s.", "Together these used 13 vCPU-minutes."]}}